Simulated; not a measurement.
{"formula": "Mg6ZnBi", "space_group": "Amm2", "property": "relaxed structure and formation energy", "method": {"name": "r²SCAN", "program": "dft", "known_error": "On alloys and other crystals with few anions or none in our tests, it missed measured formation enthalpies by 0.05 eV per atom and volumes by 1.5% on average. Its competing phases and elements may have used any of our builds. Put on one zero, their energies agreed within 0.13 meV per atom in nine of ten, but about one magnetic run in fifty ended in another state."}, "notes": ["A learned potential took the relaxation's first steps, and DFT finished it. No distortion of lower symmetry was looked for, except any that an order of spins or orbitals brings, so the crystal may be unstable against one.", "The values with spin–orbit coupling rest on a further run, with no atom moved. All the others leave it out.", "The hull is built from a list of measured and predicted phases of these elements, in the same method. Most of those were relaxed by a learned potential and then loosely by DFT, which in a few left the potential's cell as it was.", "Without spin–orbit coupling, which lowers free atoms of Tl, Pb, Bi and Po, the cohesive energy is too high.", "The states at the Fermi level are averaged over about 0.1 eV.", "A label such as Mg1 counts that element's sites, in the structure's order.", "The formation energy is relative to hcp Mg, hcp Zn and rhombohedral Bi.", "The relaxed crystal is itself among the listed phases, one from the Materials Project."], "caution": "Some of these results are doubtful; see the notes after them.", "values": {"formation_energy_eV_per_atom": -0.014, "energy_above_hull_meV_per_atom": 119, "cohesive_energy_eV_per_atom": 1.77, "band_gap_eV": 0.0, "states_at_fermi_level_per_eV_per_atom": 0.35, "unenhanced_sommerfeld_coefficient_mJ_per_K2_per_mol_of_atoms": 0.82, "density_g_per_cm3": 3.91, "volume_Å3_per_atom": 22.33, "magnetic_order": "none", "formation_energy_with_spin_orbit_eV_per_atom": -0.004, "band_gap_with_spin_orbit_eV": 0.0, "states_at_fermi_level_with_spin_orbit_per_eV_per_atom": 0.35, "dimensions_of_bonding": 3, "is_polar": true, "nearest_neighbours_Å": {"Mg–Zn": 2.85, "Mg–Mg": 3.03, "Mg–Bi": 3.1}, "neighbours": {"Mg1": "2 Zn at 3.13 Å and 10 Mg at 3.15 to 3.20 Å [anticuboctahedron]", "Mg2": "2 Bi at 3.10 Å and 10 Mg at 3.14 to 3.23 Å", "Mg3": "1 Zn at 2.85 Å, 8 Mg at 3.06 to 3.23 Å and 2 Bi at 3.15 Å", "Mg4": "8 Mg at 3.03 to 3.23 Å, 2 Zn at 3.03 Å and 2 Bi at 3.15 and 3.22 Å [anticuboctahedron]", "Zn": "8 Mg (2 at 2.85, 4 at 3.03 and 2 at 3.13 Å) and 2 Bi at 3.45 Å", "Bi": "10 Mg (2 at 3.10, 6 at 3.15 and 2 at 3.22 Å) and 2 Zn at 3.45 Å [anticuboctahedron]"}, "lowest_mixture_of_other_formulas": [{"formula": "Mg", "share_of_atoms": 0.5}, {"formula": "Mg3Bi2", "space_group": "Ia-3", "share_of_atoms": 0.312, "formation_energy_eV_per_atom": -0.324, "structure_is_from": "the Materials Project"}, {"formula": "MgZn2", "space_group": "P6_3/mmc", "share_of_atoms": 0.188, "formation_energy_eV_per_atom": -0.165, "structure_is_from": "the Materials Project"}], "energy_above_that_mixture_meV_per_atom": 119}, "structure": {"cell": {"a": 5.169, "b": 6.206, "c": 11.138}, "sites": [["Mg", "2a", 0, 0, 0], ["Mg", "2b", 0.5, 0, 0.1668], ["Mg", "4d", 0, 0.2466, 0.2494], ["Mg", "4e", 0.5, 0.2439, 0.4226], ["Zn", "2a", 0, 0, 0.4655], ["Bi", "2b", 0.5, 0, 0.6707]], "relaxed_in": "r²SCAN", "before_relaxation": {"source": "a calculated one from the Alexandria database", "space_group": "Amm2", "cell": {"a": 5.032, "b": 6.452, "c": 11.335}, "sites": [["Mg", "2a", 0, 0, 0], ["Mg", "2b", 0.5, 0, 0.1657], ["Mg", "4d", 0, 0.2438, 0.2517], ["Mg", "4e", 0.5, 0.2429, 0.4223], ["Zn", "2a", 0, 0, 0.4611], ["Bi", "2b", 0.5, 0, 0.6677]]}}, "notes_on_the_results": {"notes": ["Learned potentials relaxed some other structures of this formula and put them higher, and DFT didn't calculate them, so one may still be lower.", "No moments survive from a start with parallel spins."]}, "run_times": {"relaxation_and_ground_state": ["The learned potential PET-MAD, first guess at the structure, which DFT may not use (8 atoms): 10 s on 4 vCPUs (AMD EPYC).", "r²SCAN single point, 4 runs (8 atoms): from 11 s (200 k-points, light settings) to 19 s (504 k-points) on 4 vCPUs (AMD EPYC), summing to 61 s.", "r²SCAN relaxation, 2 runs (8 atoms): 11 s (504 k-points, 4 steps) and 13 s (252 k-points, 6 steps) on 16 vCPUs (AMD EPYC).", "r²SCAN single point with band energies (8 atoms, 240 k-points, bands at 211 k-points): 11 s on 16 vCPUs (AMD EPYC).", "r²SCAN single point with density of states (8 atoms, 150 k-points, 1,200-point k-mesh for the density of states): 9 s on 16 vCPUs (AMD EPYC).", "r²SCAN+SOC single point with density of states (8 atoms, 150 k-points, 1,200-point k-mesh for the density of states): 36 s on 16 vCPUs (AMD EPYC).", "Together these used 26 vCPU-minutes."]}}